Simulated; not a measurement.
{"formula": "CaPO3", "space_group": "P2_1/c", "property": "lattice thermal conductivity", "of": {"temperature_K": 300}, "method": {"name": "the phonons' Boltzmann equation with three-phonon, four-phonon and isotope scattering, and wave-like tunnelling between branches, on forces from r²SCAN", "program": "The DFT code, phono3py 4.13 and FourPhonon 1.3, with our own scripts for the force constants", "known_error": "In our test of r²SCAN near 300 K on 44 crystals that are bonded in three dimensions, it lay typically 13% above single crystals' measured values and 50% above polycrystals', and one in ten was off by a factor of 2."}, "notes": ["The crystal is taken as perfectly ordered, and any mixing of its elements on one kind of site, as in a solid solution, would usually lower the conductivity, and greatly if their masses differ widely.", "The conductivity is a mean over directions, for the perfect lattice as it is at 0 K, whether or not that survives to this temperature.", "The force constants were fitted to the forces in 70 randomly displaced supercells, with Born charges found by perturbation theory with r²SCAN.", "The strongest bonds set the cubic forces' share, which says little of a loosely held atom.", "The carriers' medians are weighted by the heat that each mode carries, and that of the free path needn't be the product of the other two. These medians follow whichever modes still carry the heat, so more scattering can raise them.", "The carriers' speed along a direction is only its part that way, and the figures that name no direction are of the mean.", "Branches are counted from the lowest at each wavevector.", "The phonons' mesh has 315 wavevectors, and a listed mode's share of the heat is that of all its equivalent wavevectors together. The modes nearest Γ also stand for the longer waves that the mesh misses, so their shares, and those of the lowest frequencies, depend on the mesh.", "Tunnelling between branches is in the conductivity, and is left out of the shares of the heat and of the medians.", "An element's sites are numbered in the order in which the structure lists them.", "Wavevectors q are in the reciprocal axes of the conventional cell.", "The remaining notes are on the crystal's structure and ground state.", "The gap in r²SCAN is typically 20 to 30% too narrow, by our tests."], "structure": {"cell": {"a": 5.927, "b": 5.381, "c": 10.55, "beta": 114.09}, "sites": [["Ca", "4e", 0.2104, 0.0534, 0.1851], ["P", "4e", 0.3378, 0.5775, 0.417], ["O", "4e", 0.1836, 0.6944, 0.4877], ["O", "4e", 0.1801, 0.1284, 0.8204], ["O", "4e", 0.443, 0.7523, 0.3398]], "relaxed_in": "r²SCAN", "starting_structure": "a calculated one from the Alexandria database"}, "values": {"conductivity_W_per_m_K": 4.1, "conductivity_by_axis_W_per_m_K": {"a": 5.5, "b": 2.7, "c": 4.3}, "isotopically_pure_conductivity_W_per_m_K": 4.1, "conductivity_in_100_nm_grains_W_per_m_K": 3.0, "conductivity_by_axis_within_one_100_nm_grain_W_per_m_K": {"a": 4.1, "b": 1.9, "c": 3.1}, "frequency_below_which_heat_is_carried_in_100_nm_grains_cm-1": {"50%": 66, "90%": 165}, "percent_of_heat_by_the_lowest_three_branches_in_100_nm_grains": 69, "lattice_thermal_diffusivity_mm2_per_s": 2.2, "isochoric_heat_capacity_MJ_per_m3_K": 1.87, "heat_carriers": {"median_free_path_nm": 25, "median_speed_km_per_s": 2.8, "median_lifetime_ps": 8.5, "percent_of_heat_capacity_that_carries_half_the_heat": 1.4}, "heat_carriers_along_the_best_direction": {"median_speed_km_per_s": 2.4, "median_lifetime_ps": 6.8, "percent_of_heat_capacity_that_carries_half_the_heat": 1.1}, "heat_carriers_along_the_worst_direction": {"median_speed_km_per_s": 1.9, "median_lifetime_ps": 11, "percent_of_heat_capacity_that_carries_half_the_heat": 0.49}, "frequency_below_which_heat_is_carried_cm-1": {"50%": 55, "90%": 132}, "percent_of_heat_by_frequency_cm-1": {"0 to 25": 14, "25 to 50": 29, "50 to 75": 27, "75 to 100": 14, "100 to 125": 5, "125 to 150": 3, "150 to 175": 2, "175 to 200": 1, "200 to 225": 1, "over 225": 4}, "percent_of_heat_by_branch": {"1": 32, "2": 30, "3": 15, "4": 6, "5": 3, "6": 2, "7 to 60": 12}, "modes_that_carry_the_most_heat": [{"branch": 2, "at": "q = (0, 0, 1/5)", "equivalent_wavevectors": 2, "frequency_cm-1": 25, "speed_km_per_s": 3.6, "lifetime_ps": 64, "percent_of_heat": 3.1}, {"branch": 2, "at": "q = (1/7, 0, 0)", "equivalent_wavevectors": 2, "frequency_cm-1": 31, "speed_km_per_s": 3.6, "lifetime_ps": 45, "percent_of_heat": 2.6}, {"branch": 2, "at": "q = (0, 1/9, 1/5)", "equivalent_wavevectors": 4, "frequency_cm-1": 31, "speed_km_per_s": 3.2, "lifetime_ps": 30, "percent_of_heat": 2.0}, {"branch": 2, "at": "q = (0, 1/9, 0)", "equivalent_wavevectors": 2, "frequency_cm-1": 19, "speed_km_per_s": 2.8, "lifetime_ps": 68, "percent_of_heat": 2.0}, {"branch": 2, "at": "q = (1/7, 1/9, 0)", "equivalent_wavevectors": 4, "frequency_cm-1": 39, "speed_km_per_s": 3.5, "lifetime_ps": 22, "percent_of_heat": 1.9}, {"branch": 1, "at": "q = (0, 1/9, 1/5)", "equivalent_wavevectors": 4, "frequency_cm-1": 16, "speed_km_per_s": 2.1, "lifetime_ps": 66, "percent_of_heat": 1.9}, {"branch": 1, "at": "q = (1/7, 1/9, 0)", "equivalent_wavevectors": 4, "frequency_cm-1": 27, "speed_km_per_s": 3.0, "lifetime_ps": 28, "percent_of_heat": 1.8}, {"branch": 2, "at": "q = (1/7, 1/9, −1/5)", "equivalent_wavevectors": 4, "frequency_cm-1": 40, "speed_km_per_s": 3.7, "lifetime_ps": 16, "percent_of_heat": 1.6}], "heat_capacity_weighted_anharmonic_linewidth_percent_of_frequency": 2.3, "cubic_forces_at_classical_thermal_displacements_percent_of_harmonic": 15, "four_phonon_percent_of_heat_carrying_phonons_scattering": 11, "tunnelling_percent_of_conductivity": 7}, "ground_state": {"method": "r²SCAN", "program": "dft", "energy_above_hull_meV_per_atom": 107, "magnetic_order": "none"}, "notes_on_the_results": {"notes": ["The conductivity would be 13% higher without four-phonon scattering, and 1% lower in the relaxation-time approximation.", "Our own correction for the longest sound waves, which phono3py's mesh samples poorly, gives 13% of the conductivity.", "The grains' walls are taken to scatter every phonon. The conductivity in grains includes 0.28 W/(m K) of tunnelling, which was calculated again with the walls' scattering added to the modes' widths. The values by axis within one grain include tunnelling.", "Tunnelling isn't calculated again for the mean values without four-phonon scattering and with one isotope of each element, but is held at 0.28 W/(m K).", "By the fitted force constants, the lowest optical mode at Γ is 63 cm⁻¹, with 60% of its kinetic energy on O (28% on O3 and 25% on O2), 27% on Ca and 13% on P; and the lowest mode of the waves that double the cell, at q = (0, 0, 1/2), is 39 cm⁻¹, moving the atoms mostly along b, with 42% of its kinetic energy on O (16% on O3 and 15% on O2), 35% on Ca and 23% on P. Under 40 cm⁻¹ the fit can be off by tens of cm⁻¹, and can hide a weak instability. A mode can be low because its atoms are heavy, so these shares needn't show which atom is held most loosely.", "A separate calculation of its harmonic spectrum, by frozen waves, found no imaginary mode at its own wavevectors."]}, "run_times": {"this_property": ["Drawing of randomly displaced supercells: 3 s on 4 vCPUs (AMD EPYC).", "r²SCAN single point, 60 runs: from 6 s (100 atoms, 2 k-points) to 27 s (100 atoms, 6 k-points) on 16 vCPUs, summing to 11 min.", "r²SCAN single point, 14 runs: from 13 s to 24 s (both of those: 60 atoms, 4 k-points) on 4 vCPUs, summing to 4.2 min.", "r²SCAN DFPT permittivity and Born charges with their ground state (20 atoms, 36 k-points, further k-points of its own for the field's response): 11 s on 16 vCPUs (AMD EPYC).", "phono3py and FourPhonon, phonon Boltzmann transport with three-phonon scattering and randomly sampled four-phonon processes, after a fit of force constants to given forces (20 atoms, 315 three-phonon q-points): 5.6 min on 16 vCPUs (Intel Xeon).", "Together these used 4.8 vCPU-hours."]}}